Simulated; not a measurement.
{"material": "amorphous SiO₂/largely crystalline HfO₂ with an oxide layer of 75% Nb and 25% Al", "family": "dipole layers between amorphous silica and largely crystalline hafnia", "design": {"dopant": "Nb", "codopant": "Al", "share": 25}, "added_cations_1e14_per_cm2": {"Al": 1.81, "Nb": 5.44}, "method": "Learned potentials made this structure. NEP89 quenched the two films, and PET-MAD relaxed them, and then, with every mass set to 25 u, melted the middle of the stack at 5000 K, held it at 3200 K for 4.5 ps, cooled it to 1400 K in 9 ps and then to 100 K, and relaxed it. r²SCAN at 500 eV (PAW, Γ point, dipole correction) then relaxed it for up to 12 steps, towards 0.12 eV/Å. Atoms tagged 0 stayed where the potentials put them, and those tagged 2 moved as one body. The undoped stacks' and crystalline oxides' values were calculated beforehand in the DFT code, with the same PAW files. A threshold shift is the vacuum step of a blank, which is the same stack with a layer of HfO₂, less this stack's.", "check_against_measurements": "This method missed its check: for six elements, differences between mean shifts were 0.32 V off, where 0.25 was allowed and predicting no change gives 0.44. That supports a large change's direction, and not its size. The other quantities are unchecked. Measured with Al alone, in other stacks: +40 mV for each 10¹⁴/cm² (Suarez-Segovia et al., IEEE Electron Device Letters), and +0.12 V for 0.56 nm of its oxide (Zheng et al., IEEE Transactions on Electron Devices, 2022). No measured shift was compared for Nb.", "limits": "There is no silicon channel, gate metal or fixed charge, and the layer was put at the interface by hand. The potentials have no explicit long-range electrostatics. PET-MAD's energies favour large dipoles more than r²SCAN's do, so it probably exaggerates differences between layers. The slab's free faces can set its gap. The melt's height is fixed by an assumed volume for each oxide, which the added thickness mostly repeats.", "note": "This is one small glass. Its step scatters from glass to glass by 0.6 to 1.2 V, depending on the layer, so only the mean of many is a prediction. A state's shares are as the DFT code divides it among the atoms, and another division would give other shares.", "zero_of_the_shifts": "The blank only adds HfO₂ to HfO₂, which should shift nothing, yet its vacuum step lies 0.26 ± 0.05 V from that of the stack with no layer, for an unknown cause. So the zero of these shifts is unsure by about that much, and those from the blank were mostly more negative than the measured ones. This layer's mean shift is negative from the blank and positive from the stack with no layer, so the calculation doesn't show which way it moves a threshold.", "threshold_shift_of_all_cells_V": {"mean": -0.023, "standard_error": 0.067, "cells": 127, "mean_from_the_stack_with_no_layer": 0.238}, "r2SCAN": {"vacuum_step_hafnia_less_silica_eV": -0.808, "slab_gap_eV": 2.535, "highest_filled_state_shares": {"O": 0.95, "Si": 0.0, "Hf": 0.05, "Nb": 0.0, "Al": 0.0}, "lowest_empty_state_shares": {"O": 0.3, "Si": 0.01, "Hf": 0.0, "Nb": 0.68, "Al": 0.0}, "threshold_shift_V": -0.888, "largest_force_left_eV_per_angstrom": 0.065, "dopants": {"Al": {"effective_coordination_number": 4.32, "oxygen_bond_angstrom": 1.811, "share_of_its_oxygens_on_Si": 0.14, "share_of_its_oxygens_on_Hf": 0.43}, "Nb": {"effective_coordination_number": 4.34, "oxygen_bond_angstrom": 1.897, "share_of_its_oxygens_on_Si": 0.25, "share_of_its_oxygens_on_Hf": 0.42}}, "Si_O_Si_bridges": 42, "oxygens_on_one_Si": 12, "O_O_bonds": 0}, "structure_from_the_learned_potentials": {"cell_angstrom": [10.5, 10.5, 30.0], "elements": "O O O O O Si Si O O O O O O O Si O O Si O O O Si Si Si Si O O Si O O O Si O Si O O O O O O O Si O O O Si O Si O O Si Si O O Si O Si O O Si Si O O O Si O Si O O Si O Si O O O O Hf Hf O Hf Hf O O O O O O O O Hf O O Hf Hf O Hf O Hf Hf O O O Hf O Hf Hf O Hf O Hf O O O O Hf O Hf Hf O Hf O Hf O Hf O O O O O O O O O O O O O O O Hf Hf Hf O O O O Nb O O Nb Nb O Al O Al O O O O O Nb O O Nb O Nb O O O O", "tags": "00010000110000011110000101110100111110010010011010111110110100111001111021121221221111122221212221111121122211212212122211121112221211222121211211111111111111111111111111", "positions_angstrom": [[8.595, 2.858, 5.444], [7.49, 2.323, 7.754], [4.572, 2.184, 8.039], [3.028, 5.091, 16.22], [8.938, 7.068, 8.696], [7.246, 3.088, 6.345], [4.482, 1.883, 6.449], [7.182, 4.684, 6.628], [7.593, 3.494, 12.167], [2.827, 0.766, 9.665], [0.291, 10.341, 8.109], [3.583, 8.041, 5.992], [9.866, 8.601, 6.402], [5.073, 6.066, 6.556], [10.054, 2.414, 6.046], [3.882, 6.407, 14.0], [2.25, 4.755, 12.224], [3.968, 1.912, 9.551], [3.205, 3.1, 10.337], [5.875, 2.416, 5.765], [7.478, 7.368, 6.594], [3.532, 6.531, 6.596], [8.811, 2.454, 8.676], [3.621, 6.452, 16.905], [6.568, 6.095, 7.131], [8.757, 3.658, 9.727], [2.038, 8.791, 10.524], [4.52, 0.223, 14.334], [2.935, 6.519, 8.117], [3.539, 5.521, 10.121], [10.207, 0.818, 5.708], [3.209, 9.513, 6.58], [5.031, 4.255, 11.887], [0.653, 8.59, 11.308], [0.647, 9.337, 12.73], [10.148, 0.279, 14.594], [8.999, 1.131, 9.604], [2.65, 5.409, 5.782], [6.499, 6.269, 8.752], [5.197, 1.488, 10.54], [4.184, 0.282, 6.204], [2.167, 3.931, 6.324], [0.989, 5.321, 9.902], [8.343, 9.506, 8.221], [10.048, 2.59, 7.656], [7.699, 6.804, 9.741], [4.221, 0.171, 12.743], [9.527, 10.202, 9.118], [8.019, 5.77, 10.923], [0.786, 3.398, 5.62], [3.605, 4.384, 11.233], [9.956, 9.381, 13.841], [9.998, 9.262, 10.367], [4.543, 9.462, 10.45], [0.82, 5.436, 11.514], [2.064, 4.099, 7.958], [3.108, 9.668, 9.72], [3.237, 0.395, 15.296], [1.741, 9.798, 5.984], [8.605, 4.292, 11.2], [8.673, 8.107, 7.426], [3.147, 9.31, 8.182], [0.514, 7.009, 11.729], [3.021, 7.837, 16.292], [7.301, 8.836, 12.024], [3.262, 2.797, 5.919], [2.335, 5.307, 9.029], [7.446, 8.176, 10.558], [6.689, 10.319, 11.827], [5.167, 0.117, 11.408], [5.258, 6.576, 16.575], [0.245, 10.005, 6.518], [3.932, 2.803, 24.489], [5.038, 3.033, 20.689], [7.348, 3.277, 14.895], [1.49, 2.802, 24.55], [8.74, 1.065, 20.447], [2.64, 4.551, 24.124], [9.14, 8.051, 22.535], [0.954, 10.031, 19.129], [0.051, 6.301, 23.025], [9.18, 9.806, 24.486], [5.348, 7.783, 19.058], [10.272, 2.792, 20.86], [2.426, 6.49, 20.763], [4.983, 9.632, 20.861], [7.431, 8.403, 17.903], [9.18, 2.806, 24.488], [6.738, 2.803, 24.543], [2.639, 1.051, 24.123], [6.42, 1.054, 22.724], [5.062, 6.321, 20.977], [7.886, 4.553, 24.117], [3.967, 4.726, 20.434], [1.49, 9.8, 24.548], [0.053, 2.803, 23.019], [9.142, 1.06, 22.532], [0.508, 1.576, 15.887], [6.392, 3.015, 19.103], [7.895, 9.564, 20.428], [7.783, 4.506, 18.328], [10.343, 9.859, 20.899], [2.639, 8.05, 24.125], [3.176, 6.375, 18.466], [1.182, 6.111, 19.184], [5.301, 6.304, 23.015], [6.415, 4.554, 22.726], [7.886, 8.052, 24.117], [0.193, 8.044, 19.104], [3.199, 9.655, 16.918], [3.892, 1.054, 22.538], [0.945, 5.582, 14.402], [6.739, 6.304, 24.541], [3.932, 9.806, 24.495], [9.207, 8.021, 20.468], [3.891, 8.057, 22.538], [3.816, 7.902, 20.398], [7.889, 1.054, 24.115], [1.168, 1.052, 22.734], [0.055, 9.801, 23.019], [10.287, 6.227, 20.894], [8.996, 4.638, 20.302], [5.676, 1.328, 14.53], [5.302, 2.803, 23.016], [4.325, 3.684, 14.206], [7.706, 0.14, 15.896], [6.92, 1.041, 19.289], [1.166, 4.554, 22.738], [1.492, 6.301, 24.556], [3.935, 6.304, 24.492], [2.224, 4.111, 19.678], [6.74, 9.804, 24.543], [0.732, 6.409, 17.143], [2.818, 9.157, 18.969], [9.137, 4.559, 22.533], [3.888, 4.557, 22.535], [9.18, 6.302, 24.497], [7.906, 6.493, 19.938], [1.168, 8.047, 22.736], [6.197, 9.667, 19.341], [5.301, 9.804, 23.02], [6.546, 6.329, 18.374], [7.823, 2.989, 20.507], [6.417, 8.054, 22.726], [6.485, 5.559, 13.914], [1.381, 2.565, 17.465], [1.061, 2.662, 19.251], [9.393, 2.53, 16.326], [7.205, 7.765, 15.247], [10.3, 6.394, 15.608], [5.466, 7.188, 14.28], [5.226, 9.978, 17.438], [8.194, 3.789, 16.601], [10.38, 4.534, 18.916], [6.955, 1.713, 15.654], [10.072, 8.156, 14.93], [1.979, 1.166, 19.796], [1.63, 2.922, 14.767], [5.119, 9.224, 14.897], [10.067, 4.499, 11.92], [2.621, 4.437, 14.509], [8.587, 9.025, 12.978], [6.724, 2.612, 17.13], [6.74, 9.163, 16.309], [8.797, 5.377, 16.002], [6.181, 3.847, 13.46], [1.292, 10.387, 17.11], [9.992, 1.063, 18.905], [5.296, 4.794, 18.811], [6.091, 7.947, 12.698]]}, "structure_after_r2SCAN": {"cell_angstrom": [10.5, 10.5, 30.0], "elements": "O O O O O Si Si O O O O O O O Si O O Si O O O Si Si Si Si O O Si O O O Si O Si O O O O O O O Si O O O Si O Si O O Si Si O O Si O Si O O Si Si O O O Si O Si O O Si O Si O O O O Hf Hf O Hf Hf O O O O O O O O Hf O O Hf Hf O Hf O Hf Hf O O O Hf O Hf Hf O Hf O Hf O O O O Hf O Hf Hf O Hf O Hf O Hf O O O O O O O O O O O O O O O Hf Hf Hf O O O O Nb O O Nb Nb O Al O Al O O O O O Nb O O Nb O Nb O O O O", "tags": "00010000110000011110000101110100111110010010011010111110110100111001111021121221221111122221212221111121122211212212122211121112221211222121211211111111111111111111111111", "positions_angstrom": [[8.595, 2.858, 5.444], [7.49, 2.323, 7.754], [4.572, 2.184, 8.039], [2.926, 5.237, 16.244], [8.938, 7.068, 8.696], [7.246, 3.088, 6.345], [4.482, 1.883, 6.449], [7.182, 4.684, 6.628], [7.562, 3.548, 12.206], [2.804, 0.769, 9.648], [0.291, 10.341, 8.109], [3.583, 8.041, 5.992], [9.866, 8.601, 6.402], [5.073, 6.066, 6.556], [10.054, 2.414, 6.046], [3.822, 6.512, 14.022], [2.215, 4.781, 12.226], [3.938, 1.923, 9.54], [3.14, 3.089, 10.331], [5.875, 2.416, 5.765], [7.478, 7.368, 6.594], [3.532, 6.531, 6.596], [8.811, 2.454, 8.676], [3.478, 6.618, 16.925], [6.568, 6.095, 7.131], [8.736, 3.649, 9.741], [2.021, 8.808, 10.534], [4.458, 0.303, 14.331], [2.935, 6.519, 8.117], [3.538, 5.498, 10.121], [10.207, 0.818, 5.708], [3.209, 9.513, 6.58], [4.978, 4.19, 11.887], [0.637, 8.618, 11.326], [0.618, 9.382, 12.742], [10.082, 0.406, 14.573], [9.002, 1.131, 9.598], [2.65, 5.409, 5.782], [6.499, 6.269, 8.752], [5.168, 1.51, 10.522], [4.184, 0.282, 6.204], [2.167, 3.931, 6.324], [0.989, 5.352, 9.9], [8.343, 9.506, 8.221], [10.048, 2.59, 7.656], [7.694, 6.82, 9.742], [4.193, 0.254, 12.731], [9.527, 10.202, 9.118], [8.011, 5.785, 10.918], [0.786, 3.398, 5.62], [3.557, 4.362, 11.238], [9.912, 9.492, 13.838], [9.986, 9.272, 10.371], [4.521, 9.479, 10.461], [0.792, 5.462, 11.51], [2.064, 4.099, 7.958], [3.091, 9.674, 9.719], [3.161, 0.465, 15.27], [1.741, 9.798, 5.984], [8.577, 4.302, 11.209], [8.673, 8.107, 7.426], [3.147, 9.31, 8.182], [0.489, 7.035, 11.732], [2.892, 8.007, 16.303], [7.276, 8.873, 12.018], [3.262, 2.797, 5.919], [2.335, 5.307, 9.029], [7.442, 8.195, 10.559], [6.657, 10.352, 11.814], [5.137, 0.152, 11.401], [5.121, 6.747, 16.62], [0.245, 10.005, 6.518], [3.735, 3.04, 24.528], [4.864, 3.263, 20.734], [7.256, 3.377, 14.938], [1.293, 3.039, 24.588], [8.562, 1.291, 20.486], [2.442, 4.788, 24.162], [8.943, 8.288, 22.574], [0.78, 10.252, 19.151], [-0.146, 6.538, 23.064], [8.983, 10.043, 24.524], [5.157, 8.017, 19.086], [10.089, 3.014, 20.89], [2.248, 6.731, 20.78], [4.819, 9.863, 20.887], [7.285, 8.565, 17.965], [8.983, 3.042, 24.526], [6.541, 3.04, 24.581], [2.442, 1.288, 24.162], [6.222, 1.291, 22.763], [4.885, 6.551, 21.001], [7.688, 4.79, 24.155], [3.786, 4.948, 20.475], [1.293, 10.036, 24.587], [-0.144, 3.04, 23.058], [8.945, 1.296, 22.57], [0.365, 1.736, 15.909], [6.213, 3.228, 19.138], [7.726, 9.774, 20.442], [7.611, 4.728, 18.333], [10.171, 10.079, 20.925], [2.442, 8.287, 24.164], [3.016, 6.557, 18.481], [1.017, 6.33, 19.209], [5.104, 6.54, 23.054], [6.218, 4.791, 22.764], [7.689, 8.289, 24.156], [0.022, 8.259, 19.123], [3.042, 9.814, 16.949], [3.695, 1.291, 22.576], [0.902, 5.724, 14.398], [6.542, 6.541, 24.579], [3.735, 10.043, 24.533], [9.045, 8.24, 20.502], [3.694, 8.294, 22.577], [3.648, 8.142, 20.443], [7.692, 1.291, 24.153], [0.97, 1.289, 22.772], [-0.142, 10.038, 23.057], [10.117, 6.454, 20.928], [8.827, 4.864, 20.345], [5.582, 1.444, 14.56], [5.104, 3.04, 23.055], [4.246, 3.814, 14.228], [7.588, 0.26, 15.967], [6.738, 1.261, 19.351], [0.968, 4.791, 22.776], [1.295, 6.538, 24.594], [3.738, 6.54, 24.53], [2.047, 4.323, 19.718], [6.543, 10.041, 24.582], [0.617, 6.585, 17.151], [2.648, 9.379, 18.992], [8.94, 4.796, 22.571], [3.691, 4.794, 22.574], [8.983, 6.539, 24.535], [7.731, 6.7, 20.005], [0.97, 8.284, 22.775], [6.036, 9.891, 19.372], [5.104, 10.041, 23.058], [6.353, 6.535, 18.469], [7.646, 3.224, 20.528], [6.22, 8.291, 22.765], [6.397, 5.614, 13.923], [1.217, 2.756, 17.495], [0.879, 2.881, 19.278], [9.25, 2.663, 16.375], [7.113, 7.84, 15.314], [10.227, 6.52, 15.594], [5.42, 7.267, 14.288], [5.088, 10.128, 17.414], [8.064, 3.95, 16.641], [10.205, 4.75, 18.947], [6.833, 1.834, 15.727], [9.994, 8.289, 14.948], [1.792, 1.383, 19.834], [1.54, 3.05, 14.806], [5.086, 9.318, 14.852], [10.047, 4.517, 11.909], [2.547, 4.556, 14.538], [8.557, 9.102, 12.968], [6.577, 2.774, 17.173], [6.62, 9.272, 16.34], [8.748, 5.474, 15.967], [6.116, 3.888, 13.482], [1.149, 10.598, 17.13], [9.811, 1.276, 18.939], [5.113, 4.995, 18.853], [6.075, 7.98, 12.692]]}, "run_times": ["melt and quench of 2 cells with the learned potential PET-MAD, 64 runs (170 atoms): 2,141 to 6,332 s each on 4 vCPUs (AMD EPYC, Intel Xeon).", "r²SCAN relaxation, 128 runs (170 atoms): 119 to 1,205 s each on 16 vCPUs (AMD EPYC, Intel Xeon).", "HSE06 single point, 4 runs (170 atoms): 407 to 812 s each on 16 vCPUs (AMD EPYC)."]}